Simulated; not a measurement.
{"formula": "PbF2", "space_group": "Fm-3m", "property": "the optical frequencies, with the atoms that move in each", "method": {"name": "lattice dynamics at Γ, starting from the crystal as relaxed in HSE06", "program": "our DFT code", "run_in": "HSE06", "as_run": ["Our DFT code calculated the vibrations at Γ by perturbation theory in HSE06, for the relaxed crystal."], "in_general": "The harmonic frequencies at the zone centre of the primitive cell are calculated in the ground state's own method and magnetic order, for a metal or an insulator. They leave out the longitudinal shift, anharmonicity and the rest of the zone, so they can't show that a crystal is stable. Against 15 or more crystals' measurements, r²SCAN's and HSE06's highest frequency was typically 2 or 3% off, more if soft. Our DFT code gives the force constants, or VASP the forces on displaced atoms, from which our own scripts take them. The scripts impose the crystal's symmetry and the acoustic sum rule, and find the modes."}, "notes": ["Our DFT code calculated the vibrations at Γ by perturbation theory in HSE06, for the relaxed crystal."], "structure": {"cell": {"a": 5.952}, "sites": [["Pb", "4a", 0, 0, 0], ["F", "8c", 0.25, 0.25, 0.25]], "relaxed_in": "HSE06", "starting_structure": "a measured one from the Crystallography Open Database"}, "values": {"lowest_optical_vibration_at_Γ_in_cm⁻¹": 88, "highest_vibration_at_Γ_without_the_longitudinal_shift_in_cm⁻¹": 242}, "notes_on_the_results": {"notes": ["Optical vibrations at Γ in cm⁻¹, each with the element that has the largest share of its kinetic energy: 88 (×3, 85% F), 242 (×3, 100% F). In a polar crystal these are the transverse frequencies.", "Each element's frequency in cm⁻¹, if one of its atoms moved in every primitive cell, all in step, with the other atoms held, as a root mean square over sites and directions: Pb 35 and F 180. The root mean square of all the frequencies at Γ, with the three acoustic ones as zero, is 149 cm⁻¹."]}, "run_times": {"this_calculation": ["Our DFT code, HSE06 DFPT Γ-point phonons with their ground state (3 atoms, 6×6×6 k-mesh): 76 s on 16 vCPUs (Intel Xeon)."]}}